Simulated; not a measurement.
{"formula": "MgCdS2", "space_group": "C2/m", "property": "effective masses", "method": {"name": "r²SCAN without spin–orbit coupling or phonons, as the bare bands' conductivity masses, averaged over each edge's carriers at 300 K", "program": "The DFT code and BoltzTraP2 26.3.1", "known_error": "In our tests against HSE06 with spin–orbit coupling, r²SCAN's mean masses were 8% off for the electrons of 12 semiconductors and 13% off for the holes of nine, which were mostly too light."}, "notes": ["A carrier's mass is the harmonic mean over directions.", "The distance to the next band is the least at one k-point, among the states within 0.1 eV of the edge.", "Coordinates of k are in the reciprocal axes of the conventional cell.", "The remaining notes are on the crystal's structure and ground state.", "The gap in r²SCAN is typically 20 to 30% too narrow, by our tests."], "caution": "The crystal's structure or ground state is in some doubt; see the notes after the results.", "values": {"electron_mass_mₑ": 0.36, "electron_masses_by_direction_mₑ": {"along b": 0.26, "along c": 0.33, "normal to the bc plane": 0.63}, "electron_density_of_states_mass_mₑ": 0.4, "effective_density_of_conduction_states_at_300_K_per_cm3": 6.3e+18, "conduction_bottom_at": "Γ", "distance_to_the_next_conduction_band_eV": 0.07, "hole_mass_mₑ": 1.2, "hole_masses_by_direction_mₑ": {"at 14° from a": 0.57, "along b": 1.9, "at 14° from the normal to the ab plane": 4.4}, "hole_density_of_states_mass_mₑ": 4.4, "effective_density_of_valence_states_at_300_K_per_cm3": 2.4e+20, "valence_top_at": "near k = (0, 0.14, 0.5)", "distance_to_the_next_valence_band_eV": 0.01}, "structure": {"cell": {"a": 13.36, "b": 4.352, "c": 7.514, "beta": 123.77}, "sites": [["Mg", "4i", 0.1261, 0, 0.4573], ["Cd", "4i", 0.3753, 0, 0.0395], ["S", "4i", 0.1158, 0, 0.779], ["S", "4i", 0.3664, 0, 0.6948]], "relaxed_in": "r²SCAN", "starting_structure": "a calculated one from the Alexandria database"}, "ground_state": {"method": "r²SCAN", "program": "dft", "energy_above_hull_meV_per_atom": 74, "magnetic_order": "none"}, "notes_on_the_results": {"notes": ["The remaining notes are on the crystal's structure and ground state.", "Another structure of this formula, one built by analogy in space group P-4m2, lies 56 meV per atom below the crystal."]}, "run_times": {"this_property": ["r²SCAN single point with band energies, 2 runs (8 atoms, 48 k-points): 5 s (bands at 1 k-point) and 19 s (bands at 85 k-points) on 4 vCPUs (Intel Xeon).", "r²SCAN single point with band energies, 4 runs (8 atoms, 48 k-points): from 7 s (bands at 320 k-points) to 11 s (bands at 260 k-points) on 16 vCPUs (AMD EPYC), summing to 34 s.", "BoltzTraP2, band interpolation and Boltzmann transport (8 atoms, 6 bands, 603 irreducible k-points): 7 s on 4 vCPUs (AMD EPYC).", "Together these used 11 vCPU-minutes."]}}